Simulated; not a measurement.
{"material": "Ir(001) on Si₃N₄(10−10) (α-silicon nitride structure)", "family": "metal films on covalent crystals", "design": {"metal": "Ir(001)", "substrate": "alpha-Si3N4(10-10)"}, "interface": "Ir(001) on Si₃N₄(10−10) (α-silicon nitride structure)", "metal_structure": "fcc", "model": "A clean film on a clean face, at 0 K. It is strained to a common cell with at least six of its atoms to a layer, and never to a smaller one or a multiple of that, even where the two lattices match, so it usually meets the face at many different sites. The work of adhesion is the work to part them, or twice the metal's surface energy if that is less. The contact angle follows from it by the Young–Dupré equation.", "method": "r²SCAN+rVV10 with PAW, in the DFT code. The learned potential PET-MAD searched for the face's reconstruction and the film's placing, and DFT relaxed the lowest that it found, with the ceramic's lower half held and the film's outer layers rigid. There is no dipole correction. The search had left different reconstructions on the slab's top and its underside, and the film was laid on each. The first is the top's, and the second is the underside's, copied to the top. The work is counted from the more stable interface, which is the first, to the lower of the two bare slabs and of the two free films. The structures, the distances and the work before the sides relax are that interface's. The ceramic's surface energy is that of a slab with the lower of those two reconstructions on both sides, by r²SCAN+rVV10, with its own PAW datasets and a smooth cutoff centred on 510 eV. Each material's crystal, the ceramic's surface energy and the metal's were calculated once beforehand, and aren't among this design's timed runs. The crystals are from the DFT code, and a surface energy whose method isn't given above is from the DFT code.", "check_against_measurements": {"summary": "This method failed its check. The work of adhesion was compared with published wetting, mostly read at second hand. Nearly all is of liquid drops, whose works were divided by 0.78, the median ratio of the liquids' measured tensions to the calculated surface energies. On 27 pairs, changes were 0.65 J/m² off, where 0.45 was allowed and predicting none gives 0.61, and the values were 0.7 J/m² too high on average, perhaps because the measured faces were oxidised. Changes of metal on one crystal were 0.44 off, against 0.70, and changes of crystal 0.92, against 0.36. The angle was not scored, and the height and the barrier are unchecked. Only six of the listed crystals were compared, and no film of Sb, Bi or a compound.", "properties": {}}, "caution": "Some of these results are doubtful; see the notes after them.", "work_of_adhesion_J_per_m2": 2.87, "work_to_part_J_per_m2": 2.87, "work_to_part_before_sides_relax_J_per_m2": 4.35, "work_to_part_by_PET_MAD_J_per_m2": null, "given_back_as_sides_relax_J_per_m2": null, "contact_angle_degrees": 101, "metal_surface_energy_J_per_m2": 3.55, "ceramic_surface_energy_mean_of_both_faces_J_per_m2": 2.9, "first_layer_above_highest_ceramic_atom_angstrom": 1.74, "first_layer_to_nearest_ceramic_atom": {"Ir–Si": {"least_angstrom": 2.34, "mean_angstrom": 2.61, "film_atoms": 6, "film_atoms_near_the_least": 4, "near_means_within_angstrom": 0.35}, "Ir–N": {"least_angstrom": 2.07, "mean_angstrom": 2.48, "film_atoms": 6, "film_atoms_near_the_least": 4, "near_means_within_angstrom": 0.35}}, "in_the_top_angstrom_of_a_cell_of_the_bare_face": "5 N and 3 Si, for the reconstruction under the film", "area_angstrom2": 43.5, "film_principal_strains": [0.0354, -0.0482], "angle_as_laid_between_film_shortest_in_plane_bond_and_face_shortest_repeat_degrees": 0.0, "k_mesh": [5, 3, 1], "electron_barrier_with_HSE06_edges_eV": 4.18, "ceramic_HSE06_gap_on_its_mesh_eV": 6.14, "barrier_range_over_the_middle_atoms_eV": 0.6, "barrier_definition": "The bulk's HSE06 conduction edge, lined up on the electrostatic potential at the slab's middle atoms, less the slab's r²SCAN+rVV10 Fermi level. The range is the span of those atoms' line-ups. That span is between single sites of a thin, relaxed slab, and isn't the mean's error. In 173 test designs the innermost atoms alone moved the mean by at most about 0.25 eV.", "crystals": ["Si₃N₄ is indexed in P31c, with a = 7.742 Å, c = 5.614 Å, as DFT relaxed it. It started from the Materials Project's entry mp-2245, which PET-MAD relaxed first."], "structure_relaxed_by_PET_MAD": {"cell_angstrom": [[0.0, 5.614, 0.0], [-7.742, 0.0, 0.0], [0.0, 0.0, 30.72]], "elements": ["Si", "Si", "N", "N", "N", "N", "N", "Si", "Si", "Si", "Si", "N", "N", "N", "N", "N", "N", "Si", "Si", "Si", "Si", "N", "N", "N", "N", "N", "Si", "Si", "Si", "Si", "N", "N", "N", "N", "N", "Si", "Si", "Si", "Si", "N", "N", "N", "N", "N", "N", "Si", "Si", "Si", "Si", "N", "N", "N", "N", "N", "Si", "Si", "Ir", "Ir", "Ir", "Ir", "Ir", "Ir", "Ir", "Ir", "Ir", "Ir", "Ir", "Ir", "Ir", "Ir", "Ir", "Ir", "Ir", "Ir", "Ir", "Ir", "Ir", "Ir", "Ir", "Ir"], "positions_angstrom": [[-2.397, 2.64, 6.534], [-4.316, 4.49, 6.71], [-6.486, 2.674, 5.5], [-5.366, 0.078, 5.989], [-3.924, 2.968, 5.928], [-1.309, 1.409, 6.053], [-1.311, 3.94, 6.152], [-0.106, 2.694, 6.346], [-1.415, 5.501, 6.854], [-6.213, 0.022, 7.577], [-5.227, 1.82, 6.013], [-3.04, 5.444, 7.486], [-5.354, 4.26, 8.086], [-0.1, 5.583, 8.052], [-7.652, 2.735, 8.14], [-5.274, 1.491, 8.033], [-2.644, 2.432, 8.268], [-3.626, 1.061, 8.594], [-6.079, 2.876, 8.725], [-1.23, 2.677, 9.21], [-0.337, 5.523, 9.775], [-1.194, 1.302, 10.279], [-1.208, 4.09, 10.213], [-3.872, 0.802, 10.279], [-6.017, 2.644, 10.432], [-6.566, 5.425, 10.652], [-5.442, 1.1, 10.974], [-2.522, 1.1, 11.358], [-6.393, 3.907, 11.523], [-1.593, 3.886, 11.896], [-2.735, 2.619, 12.198], [-2.213, 5.415, 12.462], [-7.758, 3.573, 12.54], [-5.064, 1.32, 12.656], [-5.111, 4.112, 12.682], [-4.185, 2.741, 13.157], [-5.187, 5.541, 13.639], [-2.271, 5.558, 14.188], [-7.575, 3.92, 14.22], [-6.754, 5.46, 14.348], [-1.463, 4.132, 14.781], [-3.891, 5.567, 14.768], [-3.925, 2.778, 14.907], [-1.484, 1.389, 14.7], [-6.764, 2.651, 15.096], [-7.588, 1.126, 15.138], [-2.271, 2.756, 15.508], [-5.289, 2.764, 16.002], [-4.093, 5.542, 16.465], [-5.15, 1.262, 16.938], [-5.294, 4.292, 16.9], [-0.033, 0.5, 16.712], [-2.081, 2.457, 17.204], [-2.662, 5.35, 17.296], [-1.45, 0.912, 17.599], [-6.387, 5.61, 17.523], [-10.48, 8.293, 19.306], [-7.566, 8.276, 19.487], [-12.887, 6.962, 19.16], [-10.482, 11.041, 19.384], [-7.572, 11.091, 19.55], [-12.913, 9.668, 19.174], [-11.592, 9.641, 21.407], [-9.036, 9.653, 21.296], [-6.42, 9.661, 21.459], [-11.587, 6.869, 21.403], [-9.031, 6.873, 21.324], [-6.419, 6.889, 21.448], [-10.31, 8.266, 23.302], [-7.73, 8.266, 23.302], [-12.891, 8.266, 23.302], [-10.31, 11.073, 23.302], [-7.73, 11.073, 23.302], [-12.891, 11.073, 23.302], [-11.601, 9.669, 25.22], [-9.02, 9.669, 25.22], [-6.439, 9.669, 25.22], [-11.601, 6.862, 25.22], [-9.02, 6.862, 25.22], [-6.439, 6.862, 25.22]]}, "structure_relaxed_by_DFT": {"cell_angstrom": [[0.0, 5.614, 0.0], [-7.742, 0.0, 0.0], [0.0, 0.0, 30.72]], "elements": ["Si", "Si", "N", "N", "N", "N", "N", "Si", "Si", "Si", "Si", "N", "N", "N", "N", "N", "N", "Si", "Si", "Si", "Si", "N", "N", "N", "N", "N", "Si", "Si", "Si", "Si", "N", "N", "N", "N", "N", "Si", "Si", "Si", "Si", "N", "N", "N", "N", "N", "N", "Si", "Si", "Si", "Si", "N", "N", "N", "N", "N", "Si", "Si", "Ir", "Ir", "Ir", "Ir", "Ir", "Ir", "Ir", "Ir", "Ir", "Ir", "Ir", "Ir", "Ir", "Ir", "Ir", "Ir", "Ir", "Ir", "Ir", "Ir", "Ir", "Ir", "Ir", "Ir"], "positions_angstrom": [[-2.397, 2.64, 6.534], [-4.316, 4.49, 6.71], [-6.486, 2.674, 5.5], [-5.366, 0.078, 5.989], [-3.924, 2.968, 5.928], [-1.309, 1.409, 6.053], [-1.311, 3.94, 6.152], [-0.106, 2.694, 6.346], [-1.415, 5.501, 6.854], [-6.213, 0.022, 7.577], [-5.227, 1.82, 6.013], [-3.04, 5.444, 7.486], [-5.354, 4.26, 8.086], [-0.1, 5.583, 8.052], [-7.652, 2.735, 8.14], [-5.274, 1.491, 8.033], [-2.644, 2.432, 8.268], [-3.626, 1.061, 8.594], [-6.079, 2.876, 8.725], [-1.23, 2.677, 9.21], [-0.337, 5.523, 9.775], [-1.194, 1.302, 10.279], [-1.208, 4.09, 10.213], [-3.872, 0.802, 10.279], [-6.017, 2.644, 10.432], [-6.566, 5.425, 10.652], [-5.442, 1.1, 10.974], [-2.522, 1.1, 11.358], [-6.393, 3.907, 11.523], [-1.594, 3.886, 11.893], [-2.733, 2.619, 12.197], [-2.218, 5.413, 12.461], [-7.759, 3.58, 12.539], [-5.062, 1.32, 12.654], [-5.109, 4.112, 12.679], [-4.184, 2.741, 13.151], [-5.185, 5.541, 13.632], [-2.271, 5.562, 14.183], [-7.577, 3.93, 14.214], [-6.753, 5.469, 14.332], [-1.463, 4.14, 14.778], [-3.89, 5.569, 14.767], [-3.928, 2.782, 14.902], [-1.492, 1.4, 14.684], [-6.768, 2.662, 15.092], [-7.594, 1.137, 15.107], [-2.27, 2.766, 15.502], [-5.292, 2.765, 15.994], [-4.098, 5.545, 16.463], [-5.162, 1.263, 16.929], [-5.292, 4.291, 16.901], [-0.035, 0.498, 16.665], [-2.082, 2.452, 17.201], [-2.67, 5.365, 17.31], [-1.429, 0.906, 17.584], [-6.416, 5.608, 17.514], [-10.463, 8.291, 19.286], [-7.583, 8.261, 19.478], [-12.893, 6.96, 19.133], [-10.474, 11.025, 19.374], [-7.573, 11.075, 19.54], [-12.904, 9.655, 19.132], [-11.593, 9.634, 21.368], [-9.037, 9.636, 21.247], [-6.424, 9.637, 21.417], [-11.584, 6.865, 21.356], [-9.028, 6.86, 21.279], [-6.423, 6.888, 21.407], [-10.311, 8.254, 23.256], [-7.731, 8.254, 23.256], [-12.892, 8.254, 23.256], [-10.311, 11.061, 23.256], [-7.731, 11.061, 23.256], [-12.892, 11.061, 23.256], [-11.602, 9.658, 25.173], [-9.021, 9.658, 25.173], [-6.44, 9.658, 25.173], [-11.602, 6.85, 25.173], [-9.021, 6.85, 25.173], [-6.44, 6.85, 25.173]]}, "notes_on_the_results": {"warnings": ["The first layer's atoms have moved sideways against one another by 0.7 Å in rms, so that layer has turned or rearranged under the rest of the film, and the results are for that structure.", "The film lies on a reconstruction that, when bare, is 0.28 J/m² above the other. The work to part assumes that the face has time to rebuild as it's bared, and would be 3.15 J/m² if it hadn't. A film that is laid cold may stay on the lower reconstruction, where it takes 2.18 J/m² to part.", "The face's reconstructions come from short searches, so the film or the bare face may prefer yet another."], "why_null": "work_to_part_by_PET_MAD_J_per_m2 and given_back_as_sides_relax_J_per_m2 weren't calculated for the slabs that give the work to part."}, "run_times": ["search of a film's placings with PET-MAD (80 atoms): 126 s on 16 vCPUs (Intel Xeon).", "r²SCAN+rVV10 relaxation of a slab, 5 runs (24 to 80 atoms): 34 to 479 s each on 16 vCPUs (AMD EPYC, Intel Xeon).", "r²SCAN+rVV10 single point of a bare slab, 2 runs (56 atoms): 27 to 38 s each on 16 vCPUs (Intel Xeon).", "r²SCAN+rVV10 single point of a bare film in the DFT code, 2 runs (24 atoms): 30 to 43 s each on 16 vCPUs (AMD EPYC, Intel Xeon).", "r²SCAN+rVV10 single point of a joined cell, 2 runs (80 atoms): 88 to 115 s each on 16 vCPUs (Intel Xeon).", "r²SCAN+rVV10 single point of a crystal (28 atoms): 13 s on 16 vCPUs (Intel Xeon).", "HSE06 single point of a crystal (28 atoms): 31 s on 16 vCPUs (AMD EPYC).", "search of a film's placings with PET-MAD (80 atoms): 91 s on 16 vCPUs (Intel Xeon).", "r²SCAN+rVV10 relaxation of a joined cell (80 atoms): 151 s on 16 vCPUs (Intel Xeon).", "r²SCAN+rVV10 relaxation of a bare slab, 2 runs (56 atoms): 48 to 153 s each on 16 vCPUs (AMD EPYC, Intel Xeon).", "r²SCAN+rVV10 relaxation of a bare film in the DFT code, 2 runs (24 atoms): 140 to 141 s each on 16 vCPUs (Intel Xeon)."]}